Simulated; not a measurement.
{"formula": "LiTi2Cl6", "space_group": "C2/m", "property": "magnetic ground state among collinear orders", "method": {"name": "r²SCAN+U+rVV10 (U = 1.4 eV on Ti)", "program": "dft", "known_error": "On oxides and halides with a U in our tests, it told rightly whether a magnet has a net moment or is an antiferromagnet in 158 of 184, missed measured ordered moments by 0.3 μB on average, and gave an order to 10 of 11 that really have none. Its competing phases and elements may have used any of our builds. Put on one zero, their energies agreed within 0.13 meV per atom in nine of ten, but about one magnetic run in fifty ended in another state."}, "notes": ["The moments are spins alone, and a site's is that within a sphere whose radius is about 0.4 of its atom's shortest bond.", "In our tests on five chlorides and bromides, the gap in r²SCAN with a U was up to 1.5 eV too narrow.", "A U can give moments to a compound with one d electron that really has none, as it does the metal SrVO₃, and VO₂, whose ions really pair.", "With a U, an order of the d orbitals can distort a crystal far more than it really does."], "caution": "Some of these results are doubtful; see the notes after them.", "structure": {"cell": {"a": 6.299, "b": 10.614, "c": 5.844, "beta": 90.09}, "sites": [["Li", "2a", 0, 0, 0], ["Ti", "4g", 0, 0.3413, 0], ["Cl", "4i", 0.3348, 0, 0.7518], ["Cl", "8j", 0.1681, 0.1684, 0.233]], "relaxed_in": "r²SCAN+U+rVV10 (U = 1.4 eV on Ti)", "starting_structure": "a calculated one from the Alexandria database"}, "values": {"magnetic_order": "ferromagnetic", "kind_of_order_is_decided_in_this_method": false, "net_moment_μB_per_formula_unit": 3.0, "magnetisation_T": 0.18, "site_moments_μB": {"Ti": 1.19}, "list_of_orders": [{"order": "parallel spins", "energy_meV_per_magnetic_atom": 0}, {"order": "spins opposed in none of the Ti–Ti pairs at 3.37 Å, none at 3.70 Å and all at 5.84 Å", "energy_meV_per_magnetic_atom": 0.1}, {"order": "spins opposed in none of the Ti–Ti pairs at 3.37 Å, half at 3.70 Å and half at 5.84 Å", "energy_meV_per_magnetic_atom": 1.0}, {"order": "spins opposed in none of the Ti–Ti pairs at 3.37 Å, half at 3.70 Å and none at 5.84 Å", "energy_meV_per_magnetic_atom": 1.0}, {"order": "spins opposed in all of the Ti–Ti pairs at 3.37 Å, none at 3.70 Å and all at 5.84 Å", "energy_meV_per_magnetic_atom": 145}]}, "ground_state": {"method": "r²SCAN+U+rVV10", "program": "dft", "energy_above_hull_meV_per_atom": 0}, "notes_on_the_results": {"notes": ["By their coarse meshes of k-points, the list's energies can be several meV off.", "The crystal's relaxation began in space group P-31m with 9 atoms in the primitive cell, and didn't keep that symmetry.", "The magnetic order is undecided, since the lowest states are too close to rank with confidence. One of them has opposed spins and no net moment, and the values are for another.", "This is the lowest state found from 21 collinear starts. The list's distances and energies, per Ti, are from rougher runs with fewer k-points, on the structure relaxed from parallel spins. With the full k-points, and relaxed only where that promised a gain, the best other state lies 0.1 meV per Ti higher. In the rougher runs, an opposed order at +1.0 meV per Ti has a gap in r²SCAN+U+rVV10 that is 0.09 eV wider than parallel spins'. The list leaves out further states, from +1.1 up. In the list, the state at +145 is a metal.", "The electrons with a U may settle in several states, and this is the lowest that a search found in this cell. The orbitals with a U have less symmetry than the starting structure, and the atoms were free to follow. A run that starts from free atoms' orbitals, with high parallel spins, ends instead in a metal. That lies 20 meV per atom above the lowest state that a search of the orbitals finds, with both on a starting guess that a learned potential had relaxed and DFT hadn't."]}}